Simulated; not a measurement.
{"series": "Responses to fields and strains: ZnO with 12 X on cation sites, in a cell of 48 formula units, as a film at +1% strain", "what_changes": "the element X", "about": "These values are gathered from the members' own records, and the series may have further members that aren't given here. A pair of members is compared in the methods that have both. The methods disagree on it if two put it in opposite orders, each by more than any stated margin, and it's otherwise too close to tell if one is within that margin. Signs are counted likewise. A percentage is null where the mean size is within the margin. Agreement between methods doesn't show that they're right.", "quantities": [{"quantity": "the wurtzite phase's static permittivity along c", "methods_and_checks": ["DFT, for one domain at 0 K, from structures that the learned potential PET-MAD proposed. Each functional has its own relaxations. Against measurements, the static permittivity of stress-free cells in r²SCAN+rVV10 had errors of +12 to +18% (2 values) in ZnO and its alloys."], "members": [{"member": "Be", "r²SCAN+rVV10": 9.84, "r²SCAN": 10.04, "PBEsol": 10.58, "LDA": 9.87}, {"member": "Ca", "r²SCAN+rVV10": 10.77, "r²SCAN": 10.91, "PBEsol": 11.64, "LDA": 11.03}, {"member": "Cd", "note": "Its own record lists a doubt. In PBEsol and LDA the wurtzite phase's gap is under 0.6 eV, where a functional's error in the gap can weigh heavily on the responses.", "r²SCAN+rVV10": 10.85, "r²SCAN": 10.94, "PBEsol": 12.81, "LDA": 11.97}], "agreement": {"margin": 0.05, "all methods": {"on_each_member's_sign": {"agree": 3, "disagree": 0}, "on_each_pair's_order": {"agree": 2, "disagree": 0, "too_close_to_tell": 1}}, "r²SCAN against r²SCAN+rVV10": {"on_each_member's_sign": {"agree": 3, "disagree": 0}, "on_each_pair's_order": {"agree": 2, "disagree": 0, "too_close_to_tell": 1}, "mean_difference": 0.143, "mean_absolute_difference_as_percent_of_the_mean_size": 1.4, "mean_absolute_difference_in_changes_between_members_as_percent_of_their_mean_size": 10.9}, "PBEsol against r²SCAN+rVV10": {"on_each_member's_sign": {"agree": 3, "disagree": 0}, "on_each_pair's_order": {"agree": 3, "disagree": 0}, "mean_difference": 1.19, "mean_absolute_difference_as_percent_of_the_mean_size": 11.3, "mean_absolute_difference_in_changes_between_members_as_percent_of_their_mean_size": 120.8}, "LDA against r²SCAN+rVV10": {"on_each_member's_sign": {"agree": 3, "disagree": 0}, "on_each_pair's_order": {"agree": 3, "disagree": 0}, "mean_difference": 0.47, "mean_absolute_difference_as_percent_of_the_mean_size": 4.5, "mean_absolute_difference_in_changes_between_members_as_percent_of_their_mean_size": 107.9}}}, {"quantity": "the wurtzite phase's e33, in C/m²", "methods_and_checks": ["DFT, for one domain at 0 K, from structures that the learned potential PET-MAD proposed. Each functional has its own relaxations. Against measurements, the constants e of stress-free cells in r²SCAN+rVV10 had errors of +9 to +43% (3 values) in ZnO and its alloys."], "members": [{"member": "Be", "r²SCAN+rVV10": 1.33, "r²SCAN": 1.25, "PBEsol": 1.25, "LDA": 1.33}, {"member": "Ca", "r²SCAN+rVV10": 1.88, "r²SCAN": 1.85, "PBEsol": 1.87, "LDA": 1.95}, {"member": "Cd", "note": "Its own record lists a doubt. In PBEsol and LDA the wurtzite phase's gap is under 0.6 eV, where a functional's error in the gap can weigh heavily on the responses.", "r²SCAN+rVV10": 1.61, "r²SCAN": 1.54, "PBEsol": 1.5, "LDA": 1.58}], "agreement": {"margin": 0.015, "all methods": {"on_each_member's_sign": {"agree": 3, "disagree": 0}, "on_each_pair's_order": {"agree": 3, "disagree": 0}}, "r²SCAN against r²SCAN+rVV10": {"on_each_member's_sign": {"agree": 3, "disagree": 0}, "on_each_pair's_order": {"agree": 3, "disagree": 0}, "mean_difference": -0.06, "mean_absolute_difference_as_percent_of_the_mean_size": 3.7, "mean_absolute_difference_in_changes_between_members_as_percent_of_their_mean_size": 9.1}, "PBEsol against r²SCAN+rVV10": {"on_each_member's_sign": {"agree": 3, "disagree": 0}, "on_each_pair's_order": {"agree": 3, "disagree": 0}, "mean_difference": -0.0667, "mean_absolute_difference_as_percent_of_the_mean_size": 4.1, "mean_absolute_difference_in_changes_between_members_as_percent_of_their_mean_size": 18.2}, "LDA against r²SCAN+rVV10": {"on_each_member's_sign": {"agree": 3, "disagree": 0}, "on_each_pair's_order": {"agree": 3, "disagree": 0}, "mean_difference": 0.0133, "mean_absolute_difference_as_percent_of_the_mean_size": 2.1, "mean_absolute_difference_in_changes_between_members_as_percent_of_their_mean_size": 18.2}}}, {"quantity": "the wurtzite phase's d33 with its plane clamped, in pm/V", "methods_and_checks": ["DFT, for one domain at 0 K, from structures that the learned potential PET-MAD proposed. Each functional has its own relaxations. Against measurements, the constants d of stress-free cells in r²SCAN+rVV10 had errors of +71 to +122% (2 values) in ZnO and its alloys."], "members": [{"member": "Be", "r²SCAN+rVV10": 5.65, "r²SCAN": 5.34, "PBEsol": 5.44, "LDA": 5.28}, {"member": "Ca", "r²SCAN+rVV10": 14.26, "r²SCAN": 14.13, "PBEsol": 14.95, "LDA": 14.29}, {"member": "Cd", "note": "Its own record lists a doubt. In PBEsol and LDA the wurtzite phase's gap is under 0.6 eV, where a functional's error in the gap can weigh heavily on the responses.", "r²SCAN+rVV10": 9.76, "r²SCAN": 9.34, "PBEsol": 9.15, "LDA": 8.77}], "agreement": {"margin": 0.05, "all methods": {"on_each_member's_sign": {"agree": 3, "disagree": 0}, "on_each_pair's_order": {"agree": 3, "disagree": 0}}, "r²SCAN against r²SCAN+rVV10": {"on_each_member's_sign": {"agree": 3, "disagree": 0}, "on_each_pair's_order": {"agree": 3, "disagree": 0}, "mean_difference": -0.287, "mean_absolute_difference_as_percent_of_the_mean_size": 2.9, "mean_absolute_difference_in_changes_between_members_as_percent_of_their_mean_size": 3.4}, "PBEsol against r²SCAN+rVV10": {"on_each_member's_sign": {"agree": 3, "disagree": 0}, "on_each_pair's_order": {"agree": 3, "disagree": 0}, "mean_difference": -0.0433, "mean_absolute_difference_as_percent_of_the_mean_size": 5.1, "mean_absolute_difference_in_changes_between_members_as_percent_of_their_mean_size": 15.1}, "LDA against r²SCAN+rVV10": {"on_each_member's_sign": {"agree": 3, "disagree": 0}, "on_each_pair's_order": {"agree": 3, "disagree": 0}, "mean_difference": -0.443, "mean_absolute_difference_as_percent_of_the_mean_size": 4.7, "mean_absolute_difference_in_changes_between_members_as_percent_of_their_mean_size": 11.8}}}, {"quantity": "the wurtzite phase's thickness coupling kt², in %", "methods_and_checks": ["DFT, for one domain at 0 K, from structures that the learned potential PET-MAD proposed. Each functional has its own relaxations. This quantity wasn't checked against measurements in ZnO."], "members": [{"member": "Be", "r²SCAN+rVV10": 8.0, "r²SCAN": 7.0, "PBEsol": 6.7, "LDA": 7.4}, {"member": "Ca", "r²SCAN+rVV10": 22.0, "r²SCAN": 21.3, "PBEsol": 21.3, "LDA": 22.2}, {"member": "Cd", "note": "Its own record lists a doubt. In PBEsol and LDA the wurtzite phase's gap is under 0.6 eV, where a functional's error in the gap can weigh heavily on the responses.", "r²SCAN+rVV10": 14.1, "r²SCAN": 13.0, "PBEsol": 10.8, "LDA": 11.6}], "agreement": {"margin": 0.15, "all methods": {"on_each_member's_sign": {"agree": 3, "disagree": 0}, "on_each_pair's_order": {"agree": 3, "disagree": 0}}, "r²SCAN against r²SCAN+rVV10": {"on_each_member's_sign": {"agree": 3, "disagree": 0}, "on_each_pair's_order": {"agree": 3, "disagree": 0}, "mean_difference": -0.933, "mean_absolute_difference_as_percent_of_the_mean_size": 6.3, "mean_absolute_difference_in_changes_between_members_as_percent_of_their_mean_size": 2.9}, "PBEsol against r²SCAN+rVV10": {"on_each_member's_sign": {"agree": 3, "disagree": 0}, "on_each_pair's_order": {"agree": 3, "disagree": 0}, "mean_difference": -1.77, "mean_absolute_difference_as_percent_of_the_mean_size": 12.0, "mean_absolute_difference_in_changes_between_members_as_percent_of_their_mean_size": 18.6}, "LDA against r²SCAN+rVV10": {"on_each_member's_sign": {"agree": 3, "disagree": 0}, "on_each_pair's_order": {"agree": 3, "disagree": 0}, "mean_difference": -0.967, "mean_absolute_difference_as_percent_of_the_mean_size": 7.5, "mean_absolute_difference_in_changes_between_members_as_percent_of_their_mean_size": 19.3}}}, {"quantity": "the wurtzite phase's C33, in GPa", "methods_and_checks": ["DFT, for one domain at 0 K, from structures that the learned potential PET-MAD proposed. Each functional has its own relaxations. Against measurements, the stiffness of stress-free cells in r²SCAN+rVV10 had errors of −19 to +14% (5 values) in ZnO and its alloys."], "members": [{"member": "Be", "r²SCAN+rVV10": 236.0, "r²SCAN": 234.0, "PBEsol": 229.0, "LDA": 251.0}, {"member": "Ca", "r²SCAN+rVV10": 132.0, "r²SCAN": 131.0, "PBEsol": 125.0, "LDA": 137.0}, {"member": "Cd", "note": "Its own record lists a doubt. In PBEsol and LDA the wurtzite phase's gap is under 0.6 eV, where a functional's error in the gap can weigh heavily on the responses.", "r²SCAN+rVV10": 165.0, "r²SCAN": 165.0, "PBEsol": 164.0, "LDA": 181.0}], "agreement": {"margin": 1.5, "all methods": {"on_each_member's_sign": {"agree": 3, "disagree": 0}, "on_each_pair's_order": {"agree": 3, "disagree": 0}}, "r²SCAN against r²SCAN+rVV10": {"on_each_member's_sign": {"agree": 3, "disagree": 0}, "on_each_pair's_order": {"agree": 3, "disagree": 0}, "mean_difference": -1.0, "mean_absolute_difference_as_percent_of_the_mean_size": 0.6, "mean_absolute_difference_in_changes_between_members_as_percent_of_their_mean_size": 1.9}, "PBEsol against r²SCAN+rVV10": {"on_each_member's_sign": {"agree": 3, "disagree": 0}, "on_each_pair's_order": {"agree": 3, "disagree": 0}, "mean_difference": -5.0, "mean_absolute_difference_as_percent_of_the_mean_size": 2.8, "mean_absolute_difference_in_changes_between_members_as_percent_of_their_mean_size": 5.8}, "LDA against r²SCAN+rVV10": {"on_each_member's_sign": {"agree": 3, "disagree": 0}, "on_each_pair's_order": {"agree": 3, "disagree": 0}, "mean_difference": 12.0, "mean_absolute_difference_as_percent_of_the_mean_size": 6.8, "mean_absolute_difference_in_changes_between_members_as_percent_of_their_mean_size": 10.6}}}]}